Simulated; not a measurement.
{"material": "amorphous Si₄₀Ge₂₈W₂₄Ti₈ oxide", "family": "optical oxide films and glasses", "design": {"base": "Si", "second": "Ge", "second_percent": 28, "third": "Ti", "third_percent": 8, "fourth": "W", "fourth_percent": 24}, "nominal_atomic_percent": {"Ge": 8.64, "O": 69.14, "Si": 12.35, "Ti": 2.47, "W": 7.41}, "method": "One cell of this glass, which learned potentials quenched from the melt and DFT then relaxed. One cell's values scatter about the glass's. Springs kept the hot anions from pairing. So fast a quench leaves more disorder than a real glass has, and the composition may really crystallise or unmix. VASP then calculated the cells in r²SCAN+rVV10 at one k-point, without spin. A cell counts as relaxed if no force is over 0.15 eV/Å. A learned potential proposes how the ions follow a strain or a field, and directions in which it slides are pinned. That can leave one cell's modulus a fifth too high. The moduli are Voigt's averages, an upper bound. Neighbours are counted within 1.32 times the cation's usual distance to its three nearest anions, and their means are over the cations. The mean bond length averages each kind of bond's median. The formation energy is from the elements' crystals and molecules, whose runs had their own cutoff and k-meshes, with no correction. The electrons' responses are plain r²SCAN's. The spectrum is of independent electrons on a finer mesh, with the empty bands raised by HSE06's shift. Tauc's line is fitted where α is 30,000 to 200,000 per cm, and no gap is given where it ends well below the cells' lowest transitions. The index is at 633 nm, from ε∞ in a finite field, with that spectrum's dispersion.", "check_against_measurements": {"summary": "Against measurements on dense films and bulk glasses of oxides and oxynitrides, this method's mean error, and its root-mean-square error in a change, were: density 1% low and 5% (45 cases); Young's modulus 18% low and 21% (29 cases); index 1% high and 3% (34 cases); dielectric constant κ 3% low and 37% (76 cases); Tauc gap 13% low and 23% (31 cases, and 1 with no value). Over amorphous materials of all sorts, they were 1% high and 2% for 50 bond lengths, and 1% high and 13% for 53 coordination numbers. No formation energy or thermal conductivity was compared.", "properties": {"density": {"bar": "met", "least_change_taken_as_resolved": "12%"}, "Young's modulus": {"bar": "missed, with an error in a change of 21% (23% among films), against a bar of 11% and 64% for predicting no change", "least_change_taken_as_resolved": "26%"}, "refractive index": {"bar": "missed, with an error in a change of 4.1% among films, against a bar of 3.5% and 19% for predicting no change", "least_change_taken_as_resolved": "7%"}, "dielectric constant κ": {"bar": "missed, with an error in a change of 37% (45% among films), against a bar of 15% and 90% for predicting no change", "least_change_taken_as_resolved": "57%"}, "Tauc gap": {"bar": "missed, with an error in a change of 23%, against a bar of 9% and 39% for predicting no change", "least_change_taken_as_resolved": "26%"}, "mean bond length": {"bar": "missed, with an error in a change of 2.7% among films, against a bar of 2% and 22% for predicting no change", "least_change_taken_as_resolved": "4%"}, "mean coordination number": {"bar": "missed, with an error in a change of 13% (15% among films), against a bar of 10% and 69% for predicting no change", "least_change_taken_as_resolved": "17%"}}}, "atoms_in_the_cell": {"Ge": 8, "O": 70, "Si": 13, "Ti": 2, "W": 8}, "density_g_per_cm3": 3.751, "youngs_modulus_gpa": 47.173, "mean_coordination": 4.355, "mean_bond_length_angstrom": 1.745, "formation_energy_ev_per_atom": -2.419, "bulk_modulus_gpa": 32.581, "shear_modulus_gpa": 18.739, "failures": [], "structure_from_the_learned_potential": {"cubic_cell_side_angstrom": 11.729, "positions_angstrom": {"Ge": [[1.552, 2.913, 10.963], [3.21, 2.164, 8.684], [0.709, 1.012, 3.644], [8.448, 8.566, 0.999], [2.705, 5.534, 2.392], [6.691, 5.601, 10.006], [4.572, 4.696, 7.879], [1.262, 9.928, 10.444]], "O": [[7.138, 1.76, 6.008], [2.06, 3.87, 2.717], [2.513, 10.133, 5.642], [2.716, 2.133, 7.028], [11.232, 4.636, 5.417], [8.653, 3.151, 3.184], [1.634, 2.052, 9.477], [7.906, 5.765, 3.606], [6.642, 4.178, 1.925], [6.469, 3.785, 4.521], [8.979, 2.421, 0.609], [2.275, 6.35, 9.289], [5.334, 3.465, 6.893], [10.116, 4.592, 7.818], [9.694, 8.884, 7.875], [7.95, 4.562, 9.384], [4.813, 7.87, 10.359], [0.011, 9.54, 6.387], [3.703, 8.549, 2.906], [4.062, 4.402, 1.476], [10.525, 7.416, 4.399], [8.249, 0.516, 3.388], [5.6, 6.606, 1.704], [0.926, 0.196, 6.743], [0.211, 9.906, 9.037], [5.038, 9.483, 6.216], [7.84, 4.247, 6.719], [11.706, 2.584, 7.008], [9.912, 2.678, 9.701], [10.97, 1.784, 3.168], [0.514, 11.115, 4.239], [3.392, 5.551, 6.955], [1.28, 6.38, 3.145], [1.416, 2.011, 4.874], [9.57, 9.472, 0.003], [7.318, 7.147, 10.474], [1.143, 6.618, 5.702], [0.938, 4.894, 7.634], [7.595, 8.353, 6.157], [5.338, 10.428, 10.04], [6.901, 9.142, 0.316], [2.656, 10.987, 10.407], [10.556, 5.441, 2.876], [11.638, 6.708, 11.096], [2.519, 6.457, 0.895], [5.787, 4.905, 11.304], [3.888, 5.948, 3.609], [2.977, 2.291, 0.131], [8.443, 6.607, 7.854], [3.845, 3.716, 9.142], [6.948, 10.588, 5.312], [2.876, 8.11, 7.207], [1.928, 1.178, 2.381], [10.041, 0.065, 10.502], [3.53, 10.444, 8.051], [8.843, 8.692, 2.7], [1.5, 4.586, 11.11], [5.384, 7.31, 5.135], [10.08, 0.175, 1.249], [4.308, 0.932, 9.2], [4.567, 1.968, 2.633], [6.292, 8.853, 3.66], [8.777, 6.827, 1.067], [9.42, 0.007, 5.922], [7.162, 8.9, 8.661], [5.658, 5.833, 8.595], [1.95, 8.402, 10.881], [0.298, 7.517, 8.016], [0.279, 10.53, 0.029], [0.114, 2.231, 0.015]], "Si": [[3.54, 9.518, 6.736], [6.254, 8.807, 5.334], [1.247, 1.744, 6.463], [3.969, 11.089, 9.448], [8.241, 8.192, 7.625], [10.419, 10.822, 0.098], [6.693, 3.347, 6.048], [0.979, 10.647, 5.744], [11.402, 4.163, 6.989], [7.453, 4.228, 3.314], [5.545, 5.059, 1.157], [8.579, 5.006, 7.942], [11.317, 8.962, 7.849]], "Ti": [[9.181, 6.822, 2.876], [9.363, 1.65, 2.406]], "W": [[1.848, 6.557, 7.375], [10.16, 1.813, 11.125], [7.926, 0.296, 5.163], [1.598, 6.555, 10.996], [11.611, 6.039, 4.236], [3.119, 2.532, 1.945], [6.256, 8.762, 10.323], [4.98, 7.497, 3.294]]}}, "structure_relaxed_by_dft": {"cubic_cell_side_angstrom": 11.716, "positions_angstrom": {"Ge": [[1.576, 2.909, 10.955], [3.223, 2.168, 8.664], [0.711, 1.033, 3.634], [8.434, 8.544, 1.003], [2.682, 5.555, 2.423], [6.682, 5.589, 9.989], [4.582, 4.693, 7.86], [1.257, 9.931, 10.435]], "O": [[7.166, 1.759, 5.976], [2.04, 3.89, 2.726], [2.51, 10.125, 5.624], [2.716, 2.155, 7.01], [11.182, 4.638, 5.418], [8.641, 3.164, 3.191], [1.645, 2.055, 9.461], [7.871, 5.77, 3.572], [6.617, 4.151, 1.909], [6.451, 3.797, 4.521], [8.98, 2.445, 0.615], [2.273, 6.344, 9.273], [5.353, 3.444, 6.903], [10.122, 4.608, 7.841], [9.683, 8.862, 7.875], [7.934, 4.538, 9.372], [4.778, 7.828, 10.352], [0.011, 9.528, 6.374], [3.703, 8.514, 2.874], [4.038, 4.407, 1.476], [10.484, 7.409, 4.438], [8.273, 0.507, 3.39], [5.577, 6.584, 1.672], [0.94, 0.198, 6.735], [0.214, 9.886, 9.022], [5.027, 9.457, 6.215], [7.86, 4.236, 6.703], [11.678, 2.575, 7.01], [9.885, 2.689, 9.671], [10.959, 1.818, 3.162], [0.504, 11.12, 4.229], [3.401, 5.541, 6.929], [1.262, 6.425, 3.132], [1.404, 2.033, 4.872], [9.543, 9.461, 0.002], [7.303, 7.127, 10.491], [1.157, 6.594, 5.68], [0.957, 4.87, 7.609], [7.595, 8.36, 6.16], [5.319, 10.399, 10.044], [6.876, 9.121, 0.336], [2.646, 10.993, 10.4], [10.553, 5.44, 2.879], [11.625, 6.688, 11.131], [2.537, 6.47, 0.904], [5.756, 4.876, 11.266], [3.894, 5.933, 3.635], [3.007, 2.28, 0.125], [8.408, 6.594, 7.856], [3.861, 3.718, 9.135], [6.918, 10.576, 5.286], [2.865, 8.1, 7.196], [1.929, 1.22, 2.38], [10.018, 0.068, 10.485], [3.516, 10.428, 8.049], [8.873, 8.663, 2.696], [1.531, 4.589, 11.108], [5.399, 7.277, 5.129], [10.05, 0.186, 1.248], [4.318, 0.933, 9.186], [4.589, 2.006, 2.635], [6.282, 8.834, 3.65], [8.759, 6.794, 1.042], [9.431, 11.678, 5.941], [7.144, 8.875, 8.674], [5.655, 5.846, 8.574], [1.943, 8.394, 10.858], [0.291, 7.49, 7.988], [0.265, 10.518, 0.032], [0.118, 2.226, 11.711]], "Si": [[3.526, 9.511, 6.727], [6.244, 8.781, 5.335], [1.243, 1.752, 6.458], [3.962, 11.08, 9.442], [8.226, 8.181, 7.63], [10.391, 10.816, 0.1], [6.703, 3.339, 6.039], [0.973, 10.64, 5.729], [11.382, 4.155, 6.982], [7.425, 4.222, 3.301], [5.526, 5.032, 1.133], [8.577, 4.997, 7.94], [11.304, 8.944, 7.833]], "Ti": [[9.189, 6.772, 2.835], [9.356, 1.672, 2.401]], "W": [[1.858, 6.534, 7.389], [10.142, 1.819, 11.099], [7.941, 0.275, 5.164], [1.602, 6.548, 11.005], [11.606, 6.061, 4.271], [3.137, 2.568, 1.944], [6.223, 8.733, 10.327], [4.992, 7.471, 3.274]]}}, "run_times": ["melt and quench on the learned potential PET-MAD-S 1.6 (with VASP's single points, to correct its pressure), 6 runs (100 to 104 atoms): 6,180 to 7,899 s each on 4 vCPUs (AMD EPYC).", "r²SCAN+rVV10 relaxation in VASP, 6 runs (100 to 104 atoms): 1,806 to 7,123 s each on 16 vCPUs (AMD EPYC).", "r²SCAN response to a field in VASP, 4 runs (100 to 104 atoms): 3,774 to 4,226 s each on 16 vCPUs (AMD EPYC).", "r²SCAN response to a field in VASP (again, by damped steps, as the Born charges had missed their sum rule), 3 runs (100 to 101 atoms): 2,995 to 5,984 s each on 16 vCPUs (AMD EPYC, Intel Xeon).", "r²SCAN+rVV10 force constants in VASP, 4 runs (100 to 104 atoms): 1,313 to 2,033 s each on 16 vCPUs (AMD EPYC, Intel Xeon).", "r²SCAN+rVV10 elastic constants in VASP, 6 runs (100 to 104 atoms): 2,608 to 3,882 s each on 16 vCPUs (AMD EPYC, Intel Xeon).", "HSE06 levels in VASP, 4 runs (100 to 104 atoms): 264 to 497 s each on 16 vCPUs (AMD EPYC, Intel Xeon).", "r²SCAN optical spectrum in VASP, 4 runs (100 to 104 atoms): 815 to 1,270 s each on 16 vCPUs (AMD EPYC, Intel Xeon)."]}